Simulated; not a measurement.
{"formula": "VCo2Pt2", "space_group": "Cmcm", "property": "Bader charges", "method": {"name": "r²SCAN, with Bader's analysis of the density", "program": "our DFT code", "known_error": "In our tests on over 100 crystals, our DFT code's and VASP's mean charges of an element differed by 0.01 e in the median, and by about 0.3 e at most, in perchlorates, where our DFT code's match a calculation with all the electrons."}, "notes": ["Sites are numbered by element in the order of the structure's list, and are given only where an element's atoms differ by 0.05 e or more.", "A Bader charge is not an oxidation state: in a salt it's usually smaller, and in an alloy it also counts how the atoms share the space.", "Our own script averages the atoms' charges, and gives any maximum of the density on a bond between two like atoms of a non-metal or metalloid to those atoms.", "Electrons between the atoms, as in an electride, count as an atom's unless the density has a maximum there.", "The values leave out spin–orbit coupling.", "The remaining notes are on the crystal's structure and ground state.", "r²SCAN puts the magnetic metals Cr, Fe and Co too low in energy beside many of their compounds, so one that has been made can seem unstable, most of all where that element is among its competing phases.", "r²SCAN can give a metal moments that are too large, or that the real one lacks, and can choose the wrong order."], "structure": {"cell": {"a": 3.784, "b": 18.505, "c": 3.768}, "sites": [["V", "4c", 0, 0.147, 0.25], ["Co", "4c", 0, 0.3543, 0.25], ["Co", "4c", 0, 0.553, 0.25], ["Pt", "4c", 0, 0.7491, 0.25], ["Pt", "4c", 0, 0.9475, 0.25]], "relaxed_in": "r²SCAN", "starting_structure": "a calculated one from the Alexandria database"}, "values": {"mean_charges_e": {"V": 1.29, "Co": 0.22, "Pt": -0.86}, "charges_of_unlike_sites_e": {"Pt1": -0.8, "Pt2": -0.93}, "mean_basin_volumes_Å3": {"V": 9.1, "Co": 10.9, "Pt": 17.5}}, "ground_state": {"method": "r²SCAN", "program": "our DFT code", "energy_above_hull_meV_per_atom": 57, "magnetic_order": "ferrimagnetic"}, "run_times": {"this_property": ["Our DFT code, r²SCAN single point with Bader charges (10 atoms, 720 k-points, spin-polarised): 74 s on 16 vCPUs (Intel Xeon)."]}}